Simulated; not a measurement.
{"formula": "InIr2O6", "space_group": "P2_1/m", "property": "orbital make-up of the electronic states", "method": {"name": "r²SCAN, with Löwdin's projections of the states", "program": "our DFT code", "known_error": "In our tests on 61 crystals, our DFT code and VASP agreed within 0.05 eV on a centre and 1 point on a share nine times in ten, but another choice of orbitals often changes a share by 10 to 60% of itself, and typically moves a centre by 0.1 eV, or by 0.3 for an early metal's d and 0.7 for a metal's p."}, "notes": ["Our DFT code projects the states on free atoms' orbitals, made orthogonal by Löwdin's method, and our own script averages over energy, so counts and shares are approximate.", "A shell's centre is the mean energy of the middle 80% of its filled states, over all its element's atoms, and its marks are the means around their 10% and 90% points. Its count includes its share of the bonds, so a formally empty shell has one too.", "What a shell has below the lowest energy that is counted, as in the 2s bands of N, O and F, is left out, so its count can be short.", "Energies are from the valence-band top, and states are counted down to −12 eV, or −17 for In 5s. A shell may have gaps between its marks, so its centre is a mean and needn't be a level. Weight in a distant band can pull a mark far out, and the centre too.", "The shares of the highest filled and the lowest empty state are means over any states that are degenerate with them. Those within 0.3 eV can differ, since a flatter band nearby can outweigh that state.", "The rest of the states lies in shells that aren't named, such as most elements' outer s, or in no orbital, as between the atoms. Most metals' empty p shells aren't projected on, so their neighbours' counts and shares take in part of that weight.", "These states are calculated without spin–orbit coupling, which would split In 5p and Ir 5d, and could mix or swap the make-up of the band edges.", "The remaining notes are on the crystal's structure and ground state.", "The ground state's band edges weren't searched for again with spin–orbit coupling, so its gap with that may be too wide. The ground state's two gaps alone don't show whether spin–orbit coupling has inverted the bands.", "The gap of an oxide of Zn, Cd, In or tetravalent Sn in r²SCAN is often half the real one.", "r²SCAN can choose the wrong magnetic order, or give one to a crystal that really has none."], "caution": "The crystal's structure or ground state is in some doubt; see the notes after the results.", "values": {"filled_shells": {"In 5s": {"electrons_per_atom": 0.5, "centre_eV": -6.59, "lower_mark_eV": -8.6, "upper_mark_eV": -1.6}, "In 5p": {"electrons_per_atom": 0.6, "centre_eV": -5.46, "lower_mark_eV": -7.8, "upper_mark_eV": -1.7}, "Ir 5d": {"electrons_per_atom": 6.5, "centre_eV": -4.24, "lower_mark_eV": -7.6, "upper_mark_eV": -0.5}, "O 2p": {"electrons_per_atom": 4.8, "centre_eV": -4.4, "lower_mark_eV": -7.5, "upper_mark_eV": -1.4}}, "shares_within_0.3_eV_of_the_valence_band_top_percent": {"Ir 5d": 51, "O 2p": 46, "In 5p": 1, "In 5s": 1, "the rest": 2}, "shares_within_0.3_eV_of_the_conduction_band_bottom_percent": {"Ir 5d": 53, "O 2p": 43, "In 5p": 1, "In 5s": 1, "the rest": 3}, "shares_of_the_highest_filled_state_percent": {"O 2p": 49, "Ir 5d": 48, "In 5s": 1, "In 5p": 1, "the rest": 2}, "shares_of_the_lowest_empty_state_percent": {"Ir 5d": 55, "O 2p": 44, "the rest": 2}}, "structure": {"cell": {"a": 4.738, "b": 8.922, "c": 4.893, "beta": 90.66}, "sites": [["In", "2e", 0.0108, 0.25, 0.2085], ["Ir", "4f", 0.4977, 0.0781, 0.7201], ["O", "2e", 0.2744, 0.25, 0.5684], ["O", "2e", 0.7132, 0.25, 0.8717], ["O", "4f", 0.2382, 0.5794, 0.5864], ["O", "4f", 0.2855, 0.077, 0.0597]], "relaxed_in": "r²SCAN", "starting_structure": "a calculated one from the Alexandria database"}, "ground_state": {"method": "r²SCAN", "program": "our DFT code", "energy_above_hull_meV_per_atom": 88, "magnetic_order": "antiferromagnetic"}, "notes_on_the_results": {"notes": ["The remaining notes are on the crystal's structure and ground state.", "The crystal's relaxation began in space group P-31m with 9 atoms in the primitive cell, and didn't keep that symmetry.", "The pattern of the opposed spins is in doubt, since the order that was lowest in rougher runs seems to lack a change of structure by which the ground state gained.", "Against the structure on which the magnetic orders were first compared, the lowest one's relaxation strains the crystal by up to 2.8% and shifts atoms by up to 0.21 Å."]}, "run_times": {"this_property": ["Our DFT code, r²SCAN single point with density of states (36 atoms, 100 k-points, 448-point k-mesh for the density of states, spin-polarised): 2.0 min on 16 vCPUs (AMD EPYC)."]}}